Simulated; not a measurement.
{"formula": "AmOCl", "space_group": "P4/nmm", "property": "magnetic ground state among collinear orders", "method": {"name": "r²SCAN", "program": "dft", "known_error": "On compounds of Ce, Yb and the actinides in our tests, it told rightly whether a magnet has a net moment or is an antiferromagnet in 29 of 41, and gave moments to 30 of 43 that have no magnetic order."}, "notes": ["The moments are spins alone, and a site's is that within a sphere whose radius is about 0.4 of its atom's shortest bond.", "The values with spin–orbit coupling rest on a further run, with no atom moved and the spins started along c. All the others leave it out.", "The polarisation is averaged over about 0.1 eV.", "Nearly all the compounds of Am from which the hull is built are copies of like elements' compounds, so a missing competing phase is likelier than usual.", "A partly filled 5f shell has several states in r²SCAN, and a calculation can end in one that is up to 0.1 eV per atom above the lowest, with another gap and another ranking of the magnetic orders. In our tests against measurement, r²SCAN bound trivalent americium too weakly, by about 0.8 eV for each Am atom, and tetravalent by 0.4. So it can make americium divalent where it really isn't.", "The moments on americium are the spins alone, without the orbital moment. In trivalent americium, the usual kind, the orbital moment cancels the spin, so americium may really have no moment.", "r²SCAN can give a metal moments that are too large, or that the real one lacks, and can choose the wrong order."], "caution": "Some of these results are doubtful; see the notes after them.", "structure": {"origin_choice": 2, "cell": {"a": 3.973, "c": 6.937}, "sites": [["Am", "2c", 0.25, 0.25, 0.1755], ["O", "2a", 0.75, 0.25, 0], ["Cl", "2c", 0.25, 0.25, 0.6311]], "relaxed_in": "r²SCAN", "starting_structure": "a measured one from the Crystallography Open Database"}, "values": {"magnetic_order": "ferromagnetic", "kind_of_order_is_decided_in_this_method": false, "net_moment_μB_per_formula_unit": 6.0, "magnetisation_T": 1.28, "site_moments_μB": {"Am": 5.44, "O": -0.07}, "spin_polarisation_at_fermi_level_percent": 100, "whole_band_gap_of_the_insulating_spin_eV": 4.44, "with_spin_orbit": {"sizes_of_spin_moments_μB": {"Am": 5.26}, "net_spin_moment_μB_per_formula_unit": 5.84}, "without_it_on_the_same_k_points": {"sizes_of_spin_moments_μB": {"Am": 5.44}, "net_spin_moment_μB_per_formula_unit": 6.0}, "list_of_orders": [{"order": "parallel spins", "energy_meV_per_magnetic_atom": 0}, {"order": "spins opposed in none of the Am–Am pairs at 3.72 Å, all at 5.31 Å and all at 6.94 Å", "energy_meV_per_magnetic_atom": 1.9}, {"order": "spins opposed in all of the Am–Am pairs at 3.72 Å, none at 5.31 Å and all at 6.94 Å", "energy_meV_per_magnetic_atom": 6.9}, {"order": "spins opposed in half of the Am–Am pairs at 3.72 Å, half at 5.31 Å and none at 6.94 Å", "energy_meV_per_magnetic_atom": 7.3}]}, "ground_state": {"method": "r²SCAN", "program": "dft", "energy_above_hull_meV_per_atom": 0}, "notes_on_the_results": {"notes": ["By their coarse meshes of k-points, the list's energies can be several meV off.", "The magnetic order is undecided, since the lowest states are too close to rank with confidence. One of them has opposed spins and no net moment, and the values are for another.", "This is the lowest state found from nine collinear starts. The list's distances and energies, per Am, are from rougher runs with fewer k-points, on the structure relaxed from parallel spins. With the full k-points, and relaxed only where that promised a gain, the best other state lies 1.9 meV per Am higher. The list leaves out further states, from +7.5 up.", "It is a half-metal, with its gap in the minority spin. r²SCAN puts the filled 5f levels of americium too high and the empty ones too low, which can close a gap, and then makes its magnetic order and spin polarisation unreliable. Such salts are usually insulators, so the real crystal may well have a gap.", "Spin–orbit coupling takes the ground state's density of states at the Fermi level from 0.33 to 1.28 per eV per atom. So large a change may come from a sharp peak, and is then unreliable."]}}